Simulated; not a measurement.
{"formula": "La4In3Ga", "space_group": "Pmm2", "property": "electric field gradients and quadrupole couplings", "method": {"name": "r²SCAN", "program": "dft", "known_error": "In our tests on 74 crystals, none a known magnet or with a U, 83 quadrupole couplings lay typically 10% from the measured ones, but small ones can be far off, and in four salts with nearly degenerate d orbitals Fe's Mössbauer splittings were mostly 1.6 to 3 times too large."}, "notes": ["The gradients are for atoms at rest. Vzz is the tensor's principal value of largest size. A coupling is the size of eQVzz/h, for the isotope's tabulated quadrupole moment Q (Stone, IAEA, INDC(NDS)-0833, 2021). A site's number counts its element's sites in the structure's order.", "Spin–orbit coupling is left out, which can move the gradients at and beside In. In our tests it moved some heavy elements' by next to nothing, and Bi's in Bi₂Se₃ by over half.", "The gradients are those of the magnetic state, whose order, uneven filling of the orbitals or slight distortion can give a site a gradient or an asymmetry that the structure's symmetry forbids. Where it makes a site's atoms differ, the largest is given. An NQR line leaves out the hyperfine field of that order, which would split it."], "caution": "Some of these results are doubtful; see the notes after them.", "values": {"sites": {"La1": {"Vzz_1e21_V_per_m2": null}, "La2": {"Vzz_1e21_V_per_m2": -3.53, "asymmetry": 0.66, "isotope": "139La", "quadrupole_coupling_size_MHz": 17.6, "highest_NQR_line_MHz": 3.59}, "La3": {"Vzz_1e21_V_per_m2": -4.19, "asymmetry": 0.7, "isotope": "139La", "quadrupole_coupling_size_MHz": 20.9, "highest_NQR_line_MHz": 4.24}, "La4": {"Vzz_1e21_V_per_m2": null}, "In1": {"Vzz_1e21_V_per_m2": 6.63, "asymmetry": 0.98, "isotope": "115In", "quadrupole_coupling_size_MHz": 124, "highest_NQR_line_MHz": 18.9}, "In2": {"Vzz_1e21_V_per_m2": -7.83, "asymmetry": 0.53, "isotope": "115In", "quadrupole_coupling_size_MHz": 146, "highest_NQR_line_MHz": 23.8}, "In3": {"Vzz_1e21_V_per_m2": -6.25, "asymmetry": 0.73, "isotope": "115In", "quadrupole_coupling_size_MHz": 117, "highest_NQR_line_MHz": 18.6}, "Ga": {"Vzz_1e21_V_per_m2": 3.68, "asymmetry": 0.99, "isotope": "69Ga", "quadrupole_coupling_size_MHz": 15.2, "highest_NQR_line_MHz": 8.75}}}, "structure": {"cell": {"a": 4.513, "b": 4.795, "c": 11.837}, "sites": [["La", "1a", 0, 0, 0], ["La", "1b", 0, 0.5, 0.4981], ["La", "1c", 0.5, 0, 0.2632], ["La", "1d", 0.5, 0.5, 0.7836], ["In", "1a", 0, 0, 0.7136], ["In", "1b", 0, 0.5, 0.205], ["In", "1c", 0.5, 0, 0.5561], ["Ga", "1d", 0.5, 0.5, 0.0613]], "relaxed_in": "r²SCAN", "starting_structure": "a guess, made by putting other elements into another crystal's structure, and relaxing or resizing it with learned potentials"}, "ground_state": {"method": "r²SCAN", "program": "dft", "energy_above_hull_meV_per_atom": 30, "magnetic_order": "ferromagnetic", "kind_of_order_is_decided_in_this_method": false}, "notes_on_the_results": {"notes": ["In 10²¹ V/m², Vzz comes out as −5.06 (asymmetry 0.03) at La1 and +0.69 (asymmetry 0.27) at La4. That isn't given as a value, since it changes much with the k-points.", "At Ga, a coarser mesh of k-points changes the gradient by 5%.", "By Löwdin's projections, Ga's p orbital along the axis of Vzz holds 0.71 electrons, and the two across it 0.87 each on average. These counts move charge from anions to cations, so they compare only between sites with like neighbours, and to about 0.03 electron. In our tests an imbalance of under 0.2 electron followed the gradient poorly.", "At La2, La3, In1, In2 and In3, a coarser mesh of k-points may change the gradient by up to a quarter, or by 0.04 × 10²¹ V/m² where it is small.", "Where the asymmetry is near 1, Vzz's sign and axis say little.", "The remaining notes are on the crystal's structure and ground state.", "Learned potentials relaxed some other structures of this formula and put them higher, and DFT didn't calculate them, so one may still be lower.", "The magnetic order is undecided, since a rougher run with opposed spins, which are slight within the atomic spheres, ended near or below parallel spins and wasn't followed up. DFT often gives a metal weak moments that the real one lacks, so this one's may not be real."]}, "run_times": {"this_property": ["r²SCAN single point with electric field gradients, 2 runs (8 atoms, spin-polarised): 2.0 min (720 k-points) and 15 min (1,560 k-points) on 16 vCPUs (AMD EPYC).", "r²SCAN single point, 2 runs (8 atoms, 336 k-points, spin-polarised): 57 to 66 s each on 16 vCPUs (AMD EPYC).", "Together these used 5.1 vCPU-hours."]}}